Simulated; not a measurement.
{"subject": "Diffusion of one Ru adatom on two layers of pseudomorphic Pd on Ru(0001)", "series": ["Adatoms on two layers of pseudomorphic Pd on Ru(0001), in which the adatom changes", "Ru adatoms on Ru(0001), with a pseudomorphic cap beneath them, in which the cap changes"], "substrate": "The cell has Pd₃₂Ru₄₈ and one adatom, in 10.79 × 10.79 Å at 60°, and is 24.0 Å high. It was cut from the hcp crystal (a = 2.697 Å in r²SCAN+rVV10, and r²SCAN+rVV10's c/a of 1.577), with close-packed rows along x, and its lowest 32 atoms are held. The added element's arrangement is a chosen model, begun on the sites that continue the metal's own stacking, and wasn't compared with others, such as mixed, clustered or misfitted ones. The clean slab was relaxed in each semilocal method, also from one random shake, which found nothing lower by over 0.02 eV. No other reconstruction was tried, whatever the real face does.", "method": {"r²SCAN+rVV10": "Plane-wave PAW in the DFT code, with a cutoff of 450 eV (the middle of a smooth one), 3 × 3 k-points centred on Γ, Gaussian smearing of 0.15 eV extrapolated to zero, and a dipole correction. Spin is collinear, with a free moment. Each site and saddle is converged to 0.03 eV/Å on DFT's own forces, and each saddle's DFT curvature along its path is negative or nearly zero, unless a doubt says otherwise. Forces had an SCF tolerance of 1e-6 eV an atom, which is looser than the default. Each energy had the default, and the program's search for lower electronic states.", "PBEsol": "Converged in the same way at its own lattice constant (-0.2%), with a cutoff of 420 eV. Its points began at r²SCAN+rVV10's, and it had no search of its own for other sites or paths.", "RPBE": "Converged in the same way at its own lattice constant (+1.4%), with a cutoff of 420 eV. Its points began at r²SCAN+rVV10's, and it had no search of its own for other sites or paths.", "search": "The learned potential PET-MAD-S v1.6.0 and then PET-OMat-S v1.0.0, corrected to this case's 12 r²SCAN+rVV10 points, proposed the structures. From 6 unlike places it found 2 sites and traced 1 path between sites, and 4 exchanges with one surface atom, of which DFT followed the lowest if it came within about 0.6 eV of the hops. Every energy here is DFT's, but which sites a saddle joins, and the stability of each point in other directions, rest on that corrected potential. An exchange that DFT didn't follow can still end far below the adatom's lowest site.", "left_out": "The energies have no zero-point or thermal part, and no spin–orbit coupling. The cell is neutral, and the surface has no defects but those named."}, "known_errors": ["No measurement on a strained, capped, alloyed or partly covered metal was compared. Against 87 measured barriers on flat faces, mostly of metals, r²SCAN+rVV10's median error is 26% (0.08 eV), more often too high than too low, which misses our mark of 20%. Between cases that share an adatom or a substrate and differ by over 0.1 eV, it has the right order in 169 of 186 pairs, with a mean error of 47% of the mean difference. The measurements have errors too, and those of different laboratories sometimes differ severalfold. On the 67 that all three have, the median errors are 25% in r²SCAN+rVV10, 26% in PBEsol and 19% in RPBE.", "Against 26 measured adsorption energies of metal atoms, nearly all on metals, r²SCAN+rVV10's median error is 26% (0.53 eV; always guessing the measured median gives 15%), and it binds too strongly in 21. That misses our mark of 10%.", "A harder search from other starts, begun on another potential, was made for 24 random cases of this sort. It changed none of 31 barriers by over 0.03 eV, and 2 more had a value in only one of the searches. Rearranged structures are only met by chance, and it met one over 0.1 eV below the usual search's lowest in 1 of those cases. In one its lowest site was 1.6 eV (20%) higher.", "In 15 random cases on flat metals, two more layers with a finer k-mesh and more vacuum changed barriers by a mean of 0.01 eV (2% of their mean size) and at most 0.03 eV, and adsorption energies by a mean of 0.04 eV (1% or less of their mean size) and at most 0.14 eV. In 1 case the larger cell gave no barrier. In one more the two cells' lowest sites were unlike structures, 2.8 eV apart.", "In 11 random cases on flat metals, a wider cell changed barriers by a mean of 0.01 eV (3% of their mean size) and at most 0.07 eV, and adsorption energies by a mean of 0.04 eV (1% of their mean size) and at most 0.11 eV. In one more the two cells' lowest sites were unlike structures, 1.1 eV apart."], "meanings": "An adsorption energy is from the clean slab and the free atom, and is negative where the atom binds. A barrier for hopping is the highest saddle on the lowest route that was found from the adatom's lowest site to a copy of it, less that site's energy. A structure counts as rearranged, and not as a site, if an atom of the slab has left its place, or if the adatom lies over 2 Å below where it would touch the slab from above (by covalent radii).", "energies_eV": {"barrier for hopping, in the easiest direction": {"r²SCAN+rVV10": 0.085, "PBEsol": 0.097, "RPBE": 0.074}, "adsorption energy": {"r²SCAN+rVV10": -3.989, "PBEsol": -4.457, "RPBE": -3.212}}, "agreement_between_methods": ["The barrier for hopping spans 0.023 eV among these 3 methods, or 27% of their mean size.", "The adsorption energy spans 1.245 eV among these 3 methods, or 32% of their mean size.", "They agree on the sign of each energy that more than one of them gives."], "rates_per_second": {"about": "At 25, 100, 250 and 400 °C, for crossing one copy of that saddle from the site that its barrier counts from, by transition-state theory with no tunnelling or recrossing. Every method takes r²SCAN+rVV10's prefactors, which treat the adatom alone, on a held slab, as a quantum harmonic oscillator. The prefactors haven't been checked against measurements, and an error of 0.1 eV in a barrier changes a rate 49-fold at 25 °C and 5.6-fold at 400 °C.", "hopping, in the easiest direction": {"prefactor": "2.2e12, 2.2e12, 2.2e12, 2.2e12 (from vibrations of 2.9, 2.9 and 5.7 THz at the site, and 3.8 and 5.6 THz across the saddle)", "note": "The barrier is under 3 kT from 25 °C in RPBE, and from 100 °C in r²SCAN+rVV10, and from 250 °C in PBEsol. The motion is then no longer by separate hops, and the rate is only a scale.", "r²SCAN+rVV10": "8.1e10, 1.6e11, 3.4e11, 5.1e11", "PBEsol": "5.1e10, 1.1e11, 2.6e11, 4.1e11", "RPBE": "1.2e11, 2.2e11, 4.3e11, 6.2e11", "fastest_over_slowest": "2.4, 2, 1.7, 1.5"}}, "routes_in_r²SCAN+rVV10": {"barrier for hopping, in the easiest direction": "Routes of this height span the whole plane. On the corrected potential one of them has 2 moves, of 1.6 and 1.6 Å, and advances by (-1.4, 2.3) Å."}, "sites_and_saddles_in_r²SCAN+rVV10": {"lowest site": {"place": "an hcp hollow (above an atom of the second layer)", "nearest_neighbours_A": "3 Pd at 2.46", "height_over_the_clean_slab's_outermost_atom_A": 1.86, "most_displaced_atom_of_the_slab": "Pd, by 0.07 Å", "adatom's_Bader_charge_e": 0.44, "adatom's_Hirshfeld_moment_muB": 3.13, "cell's_moment_muB": 6.03, "change_in_the_work_function_eV": -0.67, "atoms_around_the_adatom_A": "Ru 0.00 0.00 0.00; Pd -1.41 0.81 -1.85; Pd 0.00 -1.63 -1.85; Pd 1.41 0.81 -1.85; Pd 0.00 3.12 -1.82; Pd -2.70 -1.56 -1.82; Pd 2.71 -1.56 -1.82; Pd 0.00 0.00 -4.16"}, "saddle of the hop": {"energy_over_the_lowest_site_eV": 0.085, "place": "a bridge", "nearest_neighbours_A": "2 Pd at 2.41, 1 Pd at 2.81, 1 Pd at 2.85", "height_over_the_clean_slab's_outermost_atom_A": 1.83, "most_displaced_atom_of_the_slab": "Pd, by 0.16 Å", "adatom's_Bader_charge_e": 0.43, "adatom's_Hirshfeld_moment_muB": 3.1, "cell's_moment_muB": 5.94, "change_in_the_work_function_eV": -0.65, "adatom's_rough_share_of_the_motion_along_the_path": 0.96, "atoms_around_the_adatom_A": "Ru 0.00 0.00 0.00; Pd -1.48 -0.03 -1.91; Pd 1.48 -0.03 -1.91; Pd 0.00 2.25 -1.68; Pd 0.00 -2.30 -1.69; Pd -2.72 2.33 -1.82; Pd 2.72 2.33 -1.82; Pd -2.72 -2.38 -1.82; Pd 2.72 -2.38 -1.82"}, "other site 1": {"energy_over_the_lowest_site_eV": 0.004, "place": "an fcc hollow (above no atom of the second layer)", "nearest_neighbours_A": "3 Pd at 2.47", "height_over_the_clean_slab's_outermost_atom_A": 1.87, "most_displaced_atom_of_the_slab": "Pd, by 0.07 Å", "adatom's_Bader_charge_e": 0.44, "adatom's_Hirshfeld_moment_muB": 3.11, "cell's_moment_muB": 5.79, "change_in_the_work_function_eV": -0.68, "atoms_around_the_adatom_A": "Ru 0.00 0.00 0.00; Pd 1.41 -0.81 -1.85; Pd -1.41 -0.81 -1.85; Pd 0.00 1.63 -1.85; Pd 0.00 -3.12 -1.84; Pd -2.70 1.56 -1.84; Pd 2.70 1.56 -1.84"}}, "clean_surface": {"work_function_eV": {"r²SCAN+rVV10": 5.35, "PBEsol": 5.39, "RPBE": 5.09}, "top_layer's_d_band_centre_from_the_Fermi_level_eV": {"r²SCAN+rVV10": {"Pd": -1.93}}}, "free_atom": {"moment_muB": {"r²SCAN+rVV10": 4.0, "PBEsol": 4.0, "RPBE": 4.0}}, "run_times": ["r²SCAN+rVV10 relaxation of a bulk metal in the DFT code (2 atoms): 12 s on 8 vCPUs (AMD EPYC).", "r²SCAN+rVV10 relaxation of a clean slab (80 atoms): 532 s on 16 vCPUs (AMD EPYC).", "search for sites and paths on the learned potential PET-MAD-S v1.6.0 (81 atoms): 246 s on 8 vCPUs (AMD EPYC).", "r²SCAN+rVV10 single points that steer the search in the DFT code, 3 runs (81 atoms): 152 to 317 s each on 16 vCPUs (AMD EPYC).", "search for sites and paths on the learned potential PET-OMat-S v1.0.0, corrected to the DFT points so far, 2 runs (81 atoms): 98 to 161 s each on 8 vCPUs (AMD EPYC).", "r²SCAN+rVV10 points that settle a minimum, and its search for lower states, in the DFT code, 2 runs (81 atoms): 573 to 694 s each on 16 vCPUs (AMD EPYC, Intel Xeon).", "r²SCAN+rVV10 points that settle a saddle, and its search for lower states, in the DFT code (81 atoms): 686 s on 16 vCPUs (AMD EPYC).", "r²SCAN+rVV10 single point of a clean slab, with the search for lower states, in the DFT code (80 atoms): 730 s on 16 vCPUs (AMD EPYC).", "r²SCAN+rVV10 states of a free atom in the DFT code (1 atoms): 40 s on 8 vCPUs (AMD EPYC).", "r²SCAN+rVV10 single points for the adatom's vibrations in the DFT code, 2 runs (81 atoms): 600 to 815 s each on 16 vCPUs (AMD EPYC, Intel Xeon).", "PBEsol relaxation of a bulk metal in the DFT code (2 atoms): 8 s on 8 vCPUs (AMD EPYC).", "PBEsol relaxation of a clean slab, 2 runs (80 atoms): 20 to 292 s each on 16 vCPUs (AMD EPYC).", "PBEsol single point of a clean slab, with the search for lower states, in the DFT code (80 atoms): 504 s on 16 vCPUs (AMD EPYC).", "PBEsol states of a free atom in the DFT code (1 atoms): 14 s on 8 vCPUs (AMD EPYC).", "PBEsol points that settle a minimum, and its search for lower states, in the DFT code, 2 runs (81 atoms): 347 to 391 s each on 16 vCPUs (AMD EPYC, Intel Xeon).", "PBEsol points that settle a saddle, and its search for lower states, in the DFT code (81 atoms): 442 s on 16 vCPUs (AMD EPYC).", "RPBE relaxation of a bulk metal in the DFT code (2 atoms): 8 s on 8 vCPUs (AMD EPYC).", "RPBE relaxation of a clean slab, 2 runs (80 atoms): 31 to 265 s each on 16 vCPUs (AMD EPYC).", "RPBE single point of a clean slab, with the search for lower states, in the DFT code (80 atoms): 757 s on 16 vCPUs (Intel Xeon).", "RPBE states of a free atom in the DFT code (1 atoms): 16 s on 8 vCPUs (AMD EPYC).", "RPBE points that settle a minimum, and its search for lower states, in the DFT code, 2 runs (81 atoms): 334 to 339 s each on 16 vCPUs (AMD EPYC, Intel Xeon).", "RPBE points that settle a saddle, and its search for lower states, in the DFT code (81 atoms): 507 s on 16 vCPUs (AMD EPYC)."]}